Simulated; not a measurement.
{"formula": "Sc2Fe3Ir", "space_group": "P6_3/mmc", "property": "Mössbauer parameters", "of": {"nucleus": "193Ir"}, "method": {"name": "r²SCAN", "program": "dft", "known_error": "These runs use the DFT code's usual PAW data, as the ground state did."}, "notes": ["The hyperfine field rests on the calculated magnetic order, leaves out its orbital and dipolar parts, which can be as large, and isn't given as a value. It has hardly been tested at this nucleus, and may be several times off.", "Spin–orbit coupling is left out, which can move the gradients at and beside Ir. In our tests it moved some heavy elements' by next to nothing, and Bi's in Bi₂Se₃ by over half.", "The gradients are those of the magnetic state, whose order, uneven filling of the orbitals or slight distortion can give a site a gradient or an asymmetry that the structure's symmetry forbids.", "The remaining notes are on the crystal's structure and ground state.", "r²SCAN puts the magnetic metals Cr, Fe and Co too low in energy beside many of their compounds, so one that has been made can seem unstable, most of all where that element is among its competing phases.", "r²SCAN can give a metal moments that are too large, or that the real one lacks, and can choose the wrong order."], "values": {"sites": {"Ir": {"isomer_shift_mm_per_s": 1.74, "quadrupole_splitting_mm_per_s": -3.0, "Vzz_1e21_V_per_m2": -19.5, "asymmetry": 0, "Vzz_axis": "along c", "contact_hyperfine_field_T": null}}}, "structure": {"cell": {"a": 4.995, "c": 8.436}, "sites": [["Sc", "4f", "1/3", "2/3", 0.062], ["Fe", "6h", 0.8294, 0.6588, 0.25], ["Ir", "2a", 0, 0, 0]], "relaxed_in": "r²SCAN", "starting_structure": "a calculated one from the Alexandria database"}, "ground_state": {"method": "r²SCAN", "program": "dft", "energy_above_hull_meV_per_atom": 40, "magnetic_order": "ferrimagnetic"}, "notes_on_the_results": {"notes": ["The parameters are for atoms at rest. Velocities are for the γ ray of 73 keV. The splitting has the sign of eQVzz, for the ground level's tabulated quadrupole moment Q of +751 mb (Stone, IAEA, INDC(NDS)-0833, 2021).", "At Ir the calculation gives a contact hyperfine field of −56.6 T, counted as positive along the crystal's net spin moment.", "By Löwdin's projections in the DFT code, Ir's d orbitals hold 8.12 electrons, and dxy + dx²−y² − (dxz + dyz)/2 − dz² is +0.06, with z along the axis of Vzz. These counts move charge from anions to cations, so they compare only between sites with like neighbours, and to about 0.03 electron. A positive imbalance makes Vzz more positive, but uneven p orbitals, which aren't counted, often outweigh it.", "The isomer shift is against Ir metal, from the density at the nucleus by a straight line that is fitted to the measured shifts of 7 sites. So few sites make the known error itself unsure, and five of them are complex ions, which we calculated in salts of our own choice.", "The remaining notes are on the crystal's structure and ground state.", "The crystal lies 40 meV per atom above another structure of this formula, one from Alexandria in space group R-3m."]}, "run_times": {"this_property": ["r²SCAN single point with electric field gradients (12 atoms, 1,352 k-points, spin-polarised): 2.2 min on 4 vCPUs (Intel Xeon).", "r²SCAN single point with electric field gradients on a coarser k-mesh as a check (12 atoms, 600 k-points, spin-polarised): 67 s on 4 vCPUs (Intel Xeon).", "r²SCAN single point (12 atoms, 600 k-points, spin-polarised): 27 s on 16 vCPUs (Intel Xeon).", "Together these used 21 vCPU-minutes."]}}